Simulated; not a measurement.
{"film": "amorphous In–Ga–Zn oxide (In:Ga:Zn = 1:4:1)", "defect": "one added H", "method": "Plane-wave PAW DFT in VASP 6.6.1, with the potentials In_d, Ga_d_GW, Zn, O and H, at 450 eV, in a periodic amorphous cell of about 72 metal atoms, made self-consistent at the one k-point (¼, ¼, ¼). Each run begins with a rough one in PBEsol, which in a charged cell gives a BRMIX warning, as it starts from neutral atoms. Every run is a single point at a structure that r²SCAN relaxed in our DFT code, in a cell that a learned potential had quenched. A defect's structure is a minimum from a search about one site. It needn't be the lowest there, nor its charge the stable one. The cell has one defect for about 100 O, and a uniform background cancels any charge. Its O are matched to the perfect film's by the least movement, which also names any vacant site, and a distance from the defect is from the nearest of that site and its H. r²SCAN and LAK are meta-GGAs, and HSE06 is a screened hybrid. A quadrupole coupling, as NMR sees it, is C_Q = eQV_zz/h, where V_zz is the largest principal value in size of the electric field gradient at the nucleus, with the atoms at rest and no spin. η is that tensor's asymmetry, from 0 to 1, and near 1 the sign of C_Q means little. Q is 2.85783 for ²H, −25.58 for ¹⁷O, 772 for ¹¹⁵In, 107 for ⁷¹Ga and 122 for ⁶⁷Zn, in mb (Pyykkö, Mol. Phys. 116, 1328, 2018), the last good to 8%. The cores are frozen, so their polarisation is left out. The atoms described are any H, any hydroxyl's O, the nearest metal to any H on metal and, where electrons are trapped, the nearby metal or pair of metals whose spheres gain most s electrons in r²SCAN. Beside an H, those must also match the metals that hold the electrons in our DFT code. If that leaves no O or no metal, the most changed one is added, which is that within 4 Å whose 1s level the defect moves most, up or down. In, Ga and Zn count as bonded to O within 2.65, 2.35 and 2.5 Å, and to H within 2.45, 2.2 and 2.25, and H to O within 1.3.", "film's_making": "The film is modelled by 8 cubic, periodic and stoichiometric cells of 174 atoms, with no surface and no hydrogen of their own. A learned potential cooled each from a melt, at 10 K/ps from 1,900 to 700 K, at no pressure. r²SCAN relaxed the cells to zero pressure, though a cube keeps a shear stress of about 1 GPa, and aged them: it put a vacancy (neutral, and +2) or a proton at each O, or a hydride beside each metal atom, relaxed, undid that and relaxed again, and kept any form that was over 0.04 eV lower with no O–O or metal–metal bond. A wider search can still find lower ones. A sputtered or ALD film isn't made so, and its structure may differ.", "known_errors": "Against PySCF's r²SCAN with all electrons in 11 small molecules, the gradients at In, Ga and Zn were on average 10 to 12% too small with the usual potentials, and 2 to 4% with semicore ones, which free the next s and p shells. With either they were about 4% too small at O, and 3% too large at H. In four cells of amorphous InGaZnO₄, semicore potentials raised In's by 10%, Ga's by 9% and Zn's by 4%. No value here is corrected for that. In five defects' cells with the usual potentials, a cutoff of 600 eV or four k-points moved an element's in r²SCAN by under 1% on average. No larger cell was tried, and no second code has repeated a film.", "lab_check": "Against seven measured couplings of Zn, Ga and O in crystalline oxides and hydroxides, r²SCAN's median miss was 20%, which misses our bar of 15%, LAK's 20% and HSE06's 18%. r²SCAN's were 20 to 26% too small at three Ga, 43% at the one Zn, and up to 17% too large at three O. With semicore potentials, which we tried afterwards, its median miss was 18%. We found none at In or H, or in a film.", "series": "Quadrupole couplings: added H atoms in amorphous In–Ga–Zn oxide (In:Ga:Zn = 1:4:1)", "cell": {"name": "cell 4, site 149", "atoms_with_no_defect": "In12 Ga48 Zn12 O102", "side_Å": 12.87, "film's_density_g/cm³": 5.53}, "charge": "−1", "hydrogen_is": "a hydroxyl", "atoms_within_4_Å_of_the_defect_or_described_below,_by_their_numbers_in_this_cell,_xyz_in_Å": "H 174: 0.00 0.00 0.00; O 139: -0.26 -0.57 0.77; O 172: 0.11 0.82 -1.43; Ga 26: -1.58 1.51 -0.82; O 149: 1.85 1.02 1.06; O 118: 1.39 -1.59 -1.21; Ga 55: 0.60 -2.43 0.28; Ga 48: 1.18 -0.23 2.22; Ga 18: -2.17 -1.06 0.83; Ga 33: 1.35 2.22 -0.60; Ga 15: 0.63 -0.53 -2.62; O 89: -2.67 0.71 0.38; O 79: -0.37 2.77 0.01; O 99: 2.01 -1.74 1.43; In 2: 3.06 -0.51 -0.16; O 80: -1.14 -2.77 1.01; O 92: 2.99 1.34 -1.26; O 75: 0.04 0.17 3.56; O 101: -0.59 -1.70 -3.37; O 104: -2.93 -0.56 2.47; In 3: -2.96 -0.77 -2.42; O 102: -3.34 -2.07 -0.28; O 128: -2.09 2.57 -2.21", "about_this_form": ["In r²SCAN this form's highest filled level lies over the conduction edge or within 0.3 eV of it, so in a larger cell the band may take its electrons.", "Its H is bonded as at charge +1, and metals nearby trap the two further electrons. Except in Ga-rich films with no In, such forms nearly always lie over their site's form at +1 in HSE06, even with the Fermi level at the conduction edge."], "nuclei": [{"nucleus": "²H of atom 174", "is": "a hydroxyl's H", "neighbours_(and_how_many_O_each_metal_has)": "nearest O at 0.990 and 1.65 Å; its O has Ga at 1.97 Å (5 O), Ga at 2.08 Å (5 O), Ga at 2.11 Å (5 O)", "C_Q_MHz": {"r²SCAN": 0.207, "LAK": 0.204, "HSE06": 0.208}, "η": {"r²SCAN": 0.09, "LAK": 0.09, "HSE06": 0.09}}, {"nucleus": "¹⁷O of atom 139", "is": "a hydroxyl's O", "neighbours_(and_how_many_O_each_metal_has)": "Ga at 1.97 Å (5 O), Ga at 2.08 Å (5 O), Ga at 2.11 Å (5 O); H at 0.990 Å", "from_the_defect_Å": 0.99, "in_the_perfect_film": "Ga at 1.83 Å (4 O), Ga at 1.88 Å (5 O), Ga at 1.95 Å (5 O)", "moved_from_there_Å": 0.93, "in_the_perfect_film_in_r²SCAN": {"C_Q_MHz": 4.85, "η": 0.58}, "C_Q_MHz": {"r²SCAN": -4.29, "LAK": -4.58, "HSE06": -4.3}, "η": {"r²SCAN": 0.87, "LAK": 0.76, "HSE06": 0.89}}, {"nucleus": "¹¹⁵In of atom 3", "is": "a metal with a share of the trapped electrons", "neighbours": "O at 2.23, 2.33, 2.41 and 2.53 Å; nearest metal Ga at 3.05 Å", "from_the_defect_Å": 3.9, "in_the_perfect_film": "O at 2.06, 2.13, 2.15, 2.16, 2.31 and 2.52 Å; nearest metal Ga at 2.98 Å", "moved_from_there_Å": 0.37, "s_electrons_gained_in_r²SCAN": 0.34, "in_the_perfect_film_in_r²SCAN": {"C_Q_MHz": -164, "η": 0.74}, "C_Q_MHz": {"r²SCAN": -227, "LAK": -239, "HSE06": -237}, "η": {"r²SCAN": 0.31, "LAK": 0.28, "HSE06": 0.29}}], "other_atoms_within_4_Å": {"columns": "the atom (and its neighbours), its distance from the defect in Å, C_Q in MHz in the perfect film in r²SCAN, the same here in r²SCAN, LAK and HSE06, and η here in r²SCAN", "rows": ["O 172 (Ga3, was Ga3Zn) 1.65 3.46 3.87 3.72 3.97 0.57", "Ga 26 (4 O, was 5 O) 2.34 23.3 -26.1 -26.1 -27.2 0.78", "O 149 (InGa2Zn) 2.37 2.46 3.32 3.14 3.42 0.78", "O 118 (InGa2) 2.44 5.16 5.05 4.75 5.23 0.44", "Ga 55 (5 O, was 4 O) 2.52 16.4 17.4 17.4 17.9 0.72", "Ga 48 (5 O, was 4 O) 2.53 19.5 -31.2 -31.5 -32.3 0.87", "Ga 18 (5 O) 2.55 14.8 -10.7 -10.7 -11.2 0.69", "Ga 33 (6 O) 2.66 11.5 14.1 14.3 14.6 0.85", "Ga 15 (5 O) 2.74 -6.5 -12.0 -12.2 -12.6 0.60", "O 89 (Ga3, was InGa2) 2.79 4.08 5.48 5.11 5.69 0.65", "O 79 (Ga3) 2.80 5.17 5.30 4.93 5.47 0.26", "O 99 (InGa2Zn) 3.02 2.39 1.54 1.53 1.53 0.60", "In 2 (6 O) 3.10 72 -84 -82 -90 0.87", "O 80 (Ga3) 3.16 5.87 4.62 4.39 4.80 0.55", "O 92 (In2Ga2) 3.51 1.61 -1.46 -1.36 -1.58 0.14", "O 75 (Ga3) 3.56 6.60 5.98 5.66 6.09 0.25", "O 101 (InGa2, was In2Ga2) 3.82 -2.18 5.13 4.92 5.46 0.57", "O 104 (Ga3) 3.87 6.41 5.28 4.84 5.54 0.24", "O 102 (InGa2Zn) 3.94 4.24 -4.87 -4.68 -5.08 0.78", "O 128 (Ga2Zn) 3.99 4.71 4.71 4.42 4.88 0.32"]}, "run_times": ["r²SCAN ground state, with core levels and field gradients, in VASP, 2 runs (174 to 175 atoms): 909 to 1,252 s each on 16 vCPUs (Intel Xeon).", "LAK ground state, with core levels and field gradients, in VASP (175 atoms): 845 s on 16 vCPUs (Intel Xeon).", "HSE06 ground state, with core levels and field gradients, in VASP (175 atoms): 4,375 s on 16 vCPUs (AMD EPYC)."]}